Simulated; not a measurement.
{"formula": "RbCoH4", "space_group": "C2/m", "property": "effective masses", "method": {"name": "r²SCAN without spin–orbit coupling or phonons, as the bare bands' conductivity masses, averaged over each edge's carriers at 300 K", "program": "The DFT code and BoltzTraP2 26.3.1", "known_error": "We have no test on the edges of a gap that may lie between d levels, whose masses depend strongly on the functional."}, "notes": ["A carrier's mass is the harmonic mean over directions.", "The distance to the next band is the least at one k-point, among the states within 0.1 eV of the edge.", "Coordinates of k are in the reciprocal axes of the conventional cell.", "The remaining notes are on the crystal's structure and ground state.", "r²SCAN puts the magnetic metals Cr, Fe and Co too low in energy beside many of their compounds, so this crystal's energy above the hull may be too high."], "caution": "Some of these results are doubtful; see the notes after them.", "structure": {"cell": {"a": 11.977, "b": 5.907, "c": 4.418, "beta": 109.87}, "sites": [["Rb", "4i", 0.1742, 0, 0.1049], ["Co", "4i", 0.4583, 0, 0.7114], ["H", "4g", 0, 0.311, 0], ["H", "4i", 0.3404, 0, 0.7469], ["H", "8j", 0.0873, 0.3339, 0.5597]], "relaxed_in": "r²SCAN", "starting_structure": "a calculated one from the Alexandria database"}, "values": {"electron_mass_mₑ": 1.3, "electron_masses_by_direction_mₑ": {"at 5° from c": 0.52, "along b": 4.5, "at 5° from the normal to the bc plane": 8.1}, "electron_density_of_states_mass_mₑ": 2.3, "effective_density_of_conduction_states_at_300_K_per_cm3": 9e+19, "conduction_bottom_at": "zone-boundary point k = (0, 0, 0.5)", "distance_to_the_next_conduction_band_eV": 0.25, "hole_mass_mₑ": 1.7, "hole_masses_by_direction_mₑ": {"along c": 0.6, "along b": 15, "normal to the bc plane": 27}, "hole_density_of_states_mass_mₑ": 4.0, "effective_density_of_valence_states_at_300_K_per_cm3": 2e+20, "valence_top_at": "zone-boundary point k = (0, 0, 0.5)", "distance_to_the_next_valence_band_eV": 0.28}, "ground_state": {"method": "r²SCAN", "program": "dft", "energy_above_hull_meV_per_atom": 94, "magnetic_order": "none"}, "notes_on_the_results": {"notes": ["The gap of these bands, 0.55 eV, is well under HSE06's with spin–orbit coupling, 2.19, but HSE06 can overstate the gaps of such compounds, so either may be the nearer.", "The remaining notes are on the crystal's structure and ground state.", "At its size, the gap in r²SCAN is typically 20 to 40% too narrow, by our tests, and can be under half the real one."]}, "run_times": {"this_property": ["r²SCAN single point with band energies, 5 runs (12 atoms, 147 k-points): from 6 s (bands at 255 k-points) to 16 s (bands at 320 k-points) on 16 vCPUs (Intel Xeon), summing to 52 s.", "BoltzTraP2, band interpolation and Boltzmann transport (12 atoms, 4 bands, 607 irreducible k-points): 10 s on 4 vCPUs (AMD EPYC).", "Together these used 15 vCPU-minutes."]}}